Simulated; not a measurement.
{"formula": "SrAg10Al2", "space_group": "Fmmm", "property": "electric field gradients and quadrupole couplings", "method": {"name": "r²SCAN", "program": "dft", "known_error": "In our tests on 74 crystals, 83 quadrupole couplings of various elements lay typically 10% from the measured ones, and within 25% four times in five, though small ones can be far off."}, "notes": ["The gradients are for atoms at rest. Vzz is the tensor's principal value of largest size. A coupling is the size of eQVzz/h, for the isotope's tabulated quadrupole moment Q (Stone, IAEA, INDC(NDS)-0833, 2021). A site's number counts its element's sites in the structure's order."], "caution": "Some of these results are doubtful; see the notes after them.", "values": {"sites": {"Sr": {"Vzz_1e21_V_per_m2": -0.94, "asymmetry": 0.65, "isotope": "87Sr", "quadrupole_coupling_size_MHz": 6.96, "highest_NQR_line_MHz": 1.12}, "Ag1": {"Vzz_1e21_V_per_m2": 8.03, "asymmetry": 0.7}, "Ag2": {"Vzz_1e21_V_per_m2": -5.91, "asymmetry": 0.08}, "Ag3": {"Vzz_1e21_V_per_m2": 3.97, "asymmetry": 0.81}, "Al": {"Vzz_1e21_V_per_m2": -0.69, "asymmetry": 0.01, "Vzz_axis": "at 32° to its shortest bond (to Ag)", "isotope": "27Al", "quadrupole_coupling_size_MHz": 2.44, "highest_NQR_line_MHz": 0.732}}}, "structure": {"cell": {"a": 5.415, "b": 13.112, "c": 13.767}, "sites": [["Sr", "4a", 0, 0, 0], ["Ag", "8e", 0.25, 0.25, 0], ["Ag", "16m", 0, 0.1098, 0.3838], ["Ag", "16m", 0, 0.1725, 0.1771], ["Al", "8d", 0.25, 0, 0.25]], "relaxed_in": "r²SCAN", "starting_structure": "a calculated one from the Alexandria database"}, "ground_state": {"method": "r²SCAN", "program": "dft", "energy_above_hull_meV_per_atom": 17, "magnetic_order": "none"}, "notes_on_the_results": {"notes": ["Among the atoms of Al, Vzz lies along 2 different directions.", "By Löwdin's projections, Al's p orbital along the axis of Vzz holds 0.91 electrons, and the two across it 0.91 each on average. These counts move charge from anions to cations, so they compare only between sites with like neighbours, and to about 0.03 electron. In our tests an imbalance of under 0.2 electron followed the gradient poorly.", "At Sr, Ag1, Ag2 and Ag3, a coarser mesh of k-points may change the gradient by up to a quarter, or by 0.04 × 10²¹ V/m² where it is small.", "Where the asymmetry is near 1, Vzz's sign and axis say little."]}, "run_times": {"this_property": ["r²SCAN single point with electric field gradients, 2 runs (13 atoms): 8 s (384 k-points) and 27 s (864 k-points) on 16 vCPUs (AMD EPYC).", "r²SCAN single point (13 atoms, 384 k-points): 19 s on 16 vCPUs (AMD EPYC).", "Together these used 14 vCPU-minutes."]}}